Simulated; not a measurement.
{"film": "amorphous InGaZnO₄ of low density (5.53 g/cm³)", "defect": "one H in an oxygen vacancy", "method": "Plane-wave PAW DFT in VASP 6.6.1, with the potentials In_d, Ga_d_GW, Zn, O and H, at 450 eV, in a periodic amorphous cell of about 72 metal atoms, made self-consistent at the one k-point (¼, ¼, ¼). Each run begins with a rough one in PBEsol, which in a charged cell gives a BRMIX warning, as it starts from neutral atoms. Every run is a single point at a structure that r²SCAN relaxed in our DFT code, in a cell that a learned potential had quenched. A defect's structure is a minimum from a search about one site. It needn't be the lowest there, nor its charge the stable one. The cell has one defect for about 100 O, and a uniform background cancels any charge. Its O are matched to the perfect film's by the least movement, which also names any vacant site, and a distance from the defect is from the nearest of that site and its H. r²SCAN and LAK are meta-GGAs, and HSE06 is a screened hybrid. A quadrupole coupling, as NMR sees it, is C_Q = eQV_zz/h, where V_zz is the largest principal value in size of the electric field gradient at the nucleus, with the atoms at rest and no spin. η is that tensor's asymmetry, from 0 to 1, and near 1 the sign of C_Q means little. Q is 2.85783 for ²H, −25.58 for ¹⁷O, 772 for ¹¹⁵In, 107 for ⁷¹Ga and 122 for ⁶⁷Zn, in mb (Pyykkö, Mol. Phys. 116, 1328, 2018), the last good to 8%. The cores are frozen, so their polarisation is left out. The atoms described are any H, any hydroxyl's O, the nearest metal to any H on metal and, where electrons are trapped, the nearby metal or pair of metals whose spheres gain most s electrons in r²SCAN. Beside an H, those must also match the metals that hold the electrons in our DFT code. If that leaves no O or no metal, the most changed one is added, which is that within 4 Å whose 1s level the defect moves most, up or down. In, Ga and Zn count as bonded to O within 2.65, 2.35 and 2.5 Å, and to H within 2.45, 2.2 and 2.25, and H to O within 1.3.", "film's_making": "The film is modelled by 8 cubic, periodic and stoichiometric cells of 168 atoms, with no surface and no hydrogen of their own. A learned potential cooled each from a melt, at 10 K/ps from 1,900 to 700 K, in a swollen box that it then released, which left it less dense, with wider voids. r²SCAN relaxed the cells to zero pressure, though a cube keeps a shear stress of about 1 GPa, and aged them: it put a vacancy (neutral, and +2) or a proton at each O, or a hydride beside each metal atom, relaxed, undid that and relaxed again, and kept any form that was over 0.04 eV lower with no O–O or metal–metal bond. A wider search can still find lower ones. A sputtered or ALD film isn't made so, and its structure may differ.", "known_errors": "Against PySCF's r²SCAN with all electrons in 11 small molecules, the gradients at In, Ga and Zn were on average 10 to 12% too small with the usual potentials, and 2 to 4% with semicore ones, which free the next s and p shells. With either they were about 4% too small at O, and 3% too large at H. In four cells of amorphous InGaZnO₄, semicore potentials raised In's by 10%, Ga's by 9% and Zn's by 4%. No value here is corrected for that. In five defects' cells with the usual potentials, a cutoff of 600 eV or four k-points moved an element's in r²SCAN by under 1% on average. No larger cell was tried, and no second code has repeated a film.", "lab_check": "Against seven measured couplings of Zn, Ga and O in crystalline oxides and hydroxides, r²SCAN's median miss was 20%, which misses our bar of 15%, LAK's 20% and HSE06's 18%. r²SCAN's were 20 to 26% too small at three Ga, 43% at the one Zn, and up to 17% too large at three O. With semicore potentials, which we tried afterwards, its median miss was 18%. We found none at In or H, or in a film.", "series": "Quadrupole couplings: single H atoms in oxygen vacancies in amorphous InGaZnO₄ of low density (5.53 g/cm³)", "cell": {"name": "cell 1, site 111", "atoms_with_no_defect": "In24 Ga24 Zn24 O96", "side_Å": 13.11, "film's_density_g/cm³": 5.53}, "charge": "+1", "hydrogen_is": "H on metal", "metals_about_the_vacant_site_in_the_perfect_film": "InGa2", "atoms_within_4_Å_of_the_defect_or_described_below,_by_their_numbers_in_this_cell,_xyz_in_Å": "the vacant site: 0.20 0.16 0.02; H 167: 0.00 0.00 0.00; Ga 35: 0.62 -1.36 0.58; In 12: -0.53 0.28 -2.07; O 122: 0.22 2.14 -1.48; Ga 29: 1.41 2.33 -0.13; O 125: 1.26 -1.03 -2.17; O 139: -0.24 -1.57 2.22; O 134: -0.09 -2.79 -0.37; O 154: 2.44 -1.49 0.63; O 105: 2.93 1.22 -0.17; Zn 51: 2.86 -0.55 -1.06; O 114: 0.70 2.65 1.56; O 95: -2.55 0.34 -1.58; O 94: -2.27 1.58 1.37; O 127: 1.93 0.12 2.88; Zn 54: -2.94 1.89 -0.41; Ga 40: -1.13 2.98 1.68; Ga 36: 0.23 -2.75 -2.20; O 112: -1.00 -1.59 -3.17; Ga 41: 0.86 -1.10 3.64", "nuclei": [{"nucleus": "²H of atom 167", "is": "an H on metal", "neighbours_(and_how_many_O_each_metal_has)": "Ga at 1.60 Å (3 O), In at 2.15 Å (5 O); nearest O at 2.61 and 2.71 Å", "C_Q_MHz": {"r²SCAN": 0.07, "LAK": 0.074, "HSE06": 0.071}, "η": {"r²SCAN": 0.2, "LAK": 0.2, "HSE06": 0.21}}, {"nucleus": "¹⁷O of atom 122", "is": "the most changed O within 4 Å", "neighbours_(and_how_many_O_each_metal_has)": "Ga at 1.82 Å (4 O), Zn at 1.99 Å (5 O), In at 2.09 Å (5 O)", "from_the_defect_Å": 2.48, "in_the_perfect_film": "Ga at 1.85 Å (4 O), Zn at 1.94 Å (5 O), In at 2.13 Å (6 O)", "moved_from_there_Å": 0.19, "in_the_perfect_film_in_r²SCAN": {"C_Q_MHz": 4.62, "η": 0.34}, "C_Q_MHz": {"r²SCAN": 5.46, "LAK": 5.01, "HSE06": 5.71}, "η": {"r²SCAN": 0.49, "LAK": 0.51, "HSE06": 0.5}}, {"nucleus": "⁷¹Ga of atom 35", "is": "the nearest metal to an H on metal", "neighbours": "O at 1.83, 1.85 and 1.87 Å; H at 1.60 Å; nearest metal Zn at 2.89 Å", "from_the_defect_Å": 1.6, "in_the_perfect_film": "O at 1.81, 1.83, 1.85 and 1.86 Å; nearest metal Zn at 2.85 Å", "moved_from_there_Å": 0.15, "in_the_perfect_film_in_r²SCAN": {"C_Q_MHz": 12.6, "η": 0.4}, "C_Q_MHz": {"r²SCAN": 13.5, "LAK": 13.5, "HSE06": 13.8}, "η": {"r²SCAN": 0.74, "LAK": 0.74, "HSE06": 0.76}}], "other_atoms_within_4_Å": {"columns": "the atom (and its neighbours), its distance from the defect in Å, C_Q in MHz in the perfect film in r²SCAN, the same here in r²SCAN, LAK and HSE06, and η here in r²SCAN", "rows": ["In 12 (5 O and 1 H, was 6 O) 2.15 -158 220 218 232 0.37", "Ga 29 (4 O) 2.49 14.0 18.6 18.6 19.2 0.40", "O 125 (InGaZn2) 2.71 -1.01 1.26 1.24 1.32 0.62", "O 139 (Ga3) 2.73 4.99 4.95 4.58 5.17 0.14", "O 134 (Ga2Zn) 2.81 4.78 4.80 4.45 5.03 0.35", "O 154 (InGaZn) 2.85 -3.86 -4.39 -4.20 -4.59 0.67", "O 105 (InGaZn, was In2GaZn) 2.94 2.92 3.90 3.56 4.13 0.34", "Zn 51 (4 O) 2.96 -14.0 -14.5 -14.6 -15.2 0.53", "O 114 (InGa2) 2.97 4.22 3.80 3.54 3.93 0.65", "O 95 (In2Zn2) 3.02 -3.99 -4.36 -4.05 -4.65 0.31", "O 94 (Ga2Zn) 3.09 5.57 5.19 4.77 5.34 0.76", "O 127 (In2Ga) 3.35 4.54 4.51 4.15 4.74 0.65", "Zn 54 (4 O) 3.52 -15.7 -14.9 -15.1 -15.6 0.38", "Ga 40 (4 O) 3.53 12.7 12.3 12.2 12.7 0.71", "Ga 36 (5 O) 3.53 -20.7 -24.6 -24.8 -25.6 0.54", "O 112 (InGa2Zn) 3.69 2.32 2.37 2.21 2.48 0.44", "Ga 41 (4 O) 3.89 -10.6 -10.3 -10.4 -10.7 0.45"]}, "run_times": ["r²SCAN ground state, with core levels and field gradients, in VASP, 2 runs (168 atoms): 738 to 1,008 s each on 16 vCPUs (AMD EPYC, Intel Xeon).", "LAK ground state, with core levels and field gradients, in VASP (168 atoms): 662 s on 16 vCPUs (Intel Xeon).", "HSE06 ground state, with core levels and field gradients, in VASP (168 atoms): 3,701 s on 16 vCPUs (AMD EPYC)."]}